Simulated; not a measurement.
{"formula": "ScAg2Au2", "space_group": "I4/m", "property": "random alloy", "of": {"alloy": "Sc(Ag1-xAux)4", "x": 0.5}, "method": {"name": "r²SCAN on a special quasirandom cell of 60 atoms, at 0 K and without the entropy of mixing", "program": "The DFT code, and icet 4.0 for the arrangement", "known_error": "We have no test on such alloys, and in our tests on eight alloys of two metals, the mixing energy missed the measured or fitted one by 17 meV per atom on average, and by 48 in Cu–Au."}, "notes": ["Neither end member was found to have moments, and the cell was calculated without spin.", "The distances are means over each shared site's 12 nearest atoms.", "The formation energy is relative to hcp Sc (ferromagnetic in r²SCAN, unlike the real metal; the moments lower that metal by about 40 meV per Sc atom), fcc Au and fcc Ag."], "structure": {"cell": {"a": 6.602, "c": 4.067}, "sites": [["Sc", "2a", 0, 0, 0], [{"Ag": 0.5, "Au": 0.5}, "8h", 0.2014, 0.3992, 0]], "relaxed_in": "r²SCAN", "starting_structure": "one between the relaxed ScAg4 and ScAu4, both begun in the structure of ScAg4, which is a measured one from the Crystallography Open Database"}, "values": {"mixing_energy_meV_per_atom": -44.5, "interaction_parameter_eV_per_shared_site": -0.222, "formation_energy_eV_per_atom": -0.429, "density_g_per_cm3": 12.27, "volume_Å3_per_atom": 17.72, "volume_above_vegards_law_percent": 0.0, "mean_nearest_neighbour_distances_Å": {"Sc–Ag": 2.96, "Sc–Au": 2.89, "Ag–Ag": 2.91, "Ag–Au": 2.92, "Au–Au": 2.96}}, "ground_state": {"method": "r²SCAN", "program": "dft", "energy_above_hull_meV_per_atom": 95}, "notes_on_the_results": {"notes": ["Among measured and predicted phases the hull is of ScAu2 (I4/mmm) and Ag, and lies 139 meV per atom below the end members in this structure, from which the mixing energy is taken.", "The mixing energy takes the end members on the cell's own k-points, and would be −44.1 meV per atom with them on their usual meshes. In our tests on small cells of metals, the k-points left errors of up to 4 meV per atom in the mixing energy.", "The structure is the supercell's average, in ScAg4's symmetry, and the atoms lie up to 0.12 Å from its sites. A learned potential took the relaxation's first steps, and DFT finished it."]}, "run_times": {"this_property": ["r²SCAN single point, 7 runs: from 7 s (5 atoms, 96 k-points, spin-polarised) to 16 s (10 atoms, 180 k-points, spin-polarised, light settings) on 4 vCPUs (AMD EPYC), summing to 67 s.", "r²SCAN single point, 2 runs (10 atoms, 180 k-points, spin-polarised, light settings): 9 to 10 s each on 16 vCPUs (AMD EPYC).", "r²SCAN relaxation (5 atoms, 384 k-points, 7 steps): 16 s on 4 vCPUs (AMD EPYC).", "r²SCAN single point with band energies (5 atoms, 500 k-points, bands at 366 k-points): 22 s on 4 vCPUs (AMD EPYC).", "The learned potential PET-MAD, first guess at the structure, which DFT may not use (5 atoms): 7 s on 4 vCPUs (AMD EPYC).", "r²SCAN single point, 6 runs (5 atoms): from 3 s (360 k-points, light settings) to 7 s (1,215 k-points) on 4 vCPUs (AMD EPYC), summing to 30 s.", "r²SCAN single point, 3 runs: from 23 s (5 atoms, 1,152 k-points) to 6.8 min (60 atoms, 96 k-points) on 16 vCPUs (Intel Xeon), summing to 7.6 min.", "r²SCAN relaxation, 2 runs (5 atoms, 5 steps): 5 s (180 k-points) and 7 s (384 k-points) on 4 vCPUs (AMD EPYC).", "r²SCAN relaxation (60 atoms, 48 k-points, 4 steps): 4.4 min on 16 vCPUs (Intel Xeon).", "r²SCAN single point with band energies (5 atoms, 500 k-points, bands at 366 k-points): 9 s on 4 vCPUs (AMD EPYC).", "The learned potential PET-MAD, relaxations of the shaken end members, with the choice of their supercell (60 atoms): 25 s on 4 vCPUs (AMD EPYC).", "icet and the learned potential PET-MAD, search for a special quasirandom structure, and its relaxation to start DFT from (60 atoms): 37 s on 4 vCPUs (AMD EPYC).", "Together these used 3.5 vCPU-hours.", "Its runs, timed or not, include those on its pure end members."]}}